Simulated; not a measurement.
{"formula": "Ba5Ga2N4", "space_group": "Cmce", "property": "band gap", "method": {"name": "HSE06, without phonons or spin–orbit coupling", "program": "dft", "known_error": "In our tests HSE06 left no gap in two magnets that are measured to have one of about 1 eV or more."}, "notes": ["The calculation keeps the crystal's symmetry, so it could miss a gap that needs orbitals or charges to order, or atoms to pair.", "The remaining notes are on the crystal's structure and ground state.", "r²SCAN+rVV10 can give a metal moments that are too large, or that the real one lacks, and can choose the wrong order."], "caution": "The crystal's structure or ground state is in some doubt; see the notes after the results.", "structure": {"cell": {"a": 5.569, "b": 12.04, "c": 16.102}, "sites": [["Ba", "4a", 0, 0, 0], ["Ba", "8f", 0, 0.102, 0.3259], ["Ba", "8f", 0, 0.2299, 0.5895], ["Ga", "8f", 0, 0.0993, 0.8153], ["N", "8f", 0, 0.0609, 0.1618], ["N", "8f", 0, 0.1931, 0.9134]], "relaxed_in": "r²SCAN+rVV10", "starting_structure": "a guess, made by putting other elements into another crystal's structure, and relaxing or resizing it with learned potentials"}, "values": {"band_gap_eV": 0.0}, "ground_state": {"method": "r²SCAN+rVV10", "program": "dft", "energy_above_hull_meV_per_atom": 76, "band_gap_eV": 0.0, "magnetic_order": "ferromagnetic", "kind_of_order_is_decided_in_this_method": false}, "notes_on_the_results": {"notes": ["Neither spin has a gap at the Fermi level in HSE06.", "The remaining notes are on the crystal's structure and ground state.", "The magnetic order is undecided, since a rougher run with opposed spins, which are slight within the atomic spheres, ended near or below parallel spins and wasn't followed up."]}, "run_times": {"this_property": ["HSE06 single point with band energies (22 atoms, 30 k-points, bands at 8 k-points, spin-polarised): 95 s on 32 vCPUs (Intel Xeon)."]}}